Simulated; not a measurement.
{"material": "perovskite SrTiO₃ with 2 Pb for Sr in 8 formula units, with its cations in a quasi-random order, stress-free", "wanted": "its permittivity, soft modes and gap, as a capacitor's dielectric", "series": ["perovskite SrTiO₃ with 2 M for Sr in 8 formula units, with its cations in a quasi-random order, stress-free: M changes", "perovskite SrTiO₃ with n times 1 Pb for Sr, with its cations in a quasi-random order, stress-free: the share changes", "perovskite ATiO₃ with 2 Pb for A in 8 formula units, with its cations in a quasi-random order, stress-free: A changes"], "method": "Plane-wave PAW DFT in VASP 6.6.1 (a patched build, r10), at 0 K and without spin, in a neutral periodic cell, Sr₆Pb₂Ti₈O₂₄. It has a cutoff of 600 eV, mostly the GW potentials, a correction for Pulay stress, and 8 k-points, moved a quarter of a step off Γ. Its cations' order is the one in that cell whose pair correlations are nearest to a random alloy's. The learned potential PET-MAD searched for distortions from 34 shaken starts, and PBEsol relaxed its lowest minimum. As the cell repeats, its added Pb atoms form endless rows of sites under 4 Å apart. Each functional relaxed the atoms and the lattice itself, and went on downhill wherever a vibration at Γ was unstable, alone or with a strain, whose stiffness was taken from the learned potential. So only distortions with this cell's period were tried. Force constants are by central differences: along all 117 directions in PBEsol, and along the soft and polar ones (21 in r²SCAN+rVV10 and 19 in the LDA) in the others, with PBEsol's between the rest. Optical permittivities and Born charges are by perturbation theory, which VASP doesn't have for meta-GGAs. So each permittivity that is labelled r²SCAN+rVV10 has that functional's structure and forces, but PBEsol's optical part and Born charges on that structure. For fields of 1 MV/cm, the atoms are relaxed at fixed strain under the field's forces on their zero-field Born charges, with the symmetry that the field leaves. Gaps are on a finer mesh through Γ. A hybrid's is for the r²SCAN+rVV10 structure, as PBEsol's gap there plus the hybrid's change from it on a coarse mesh. The dielectric-dependent hybrid is PBE0 with its share of exact exchange set to 1 over PBEsol's mean optical permittivity there.", "definitions": "Permittivities are relative and at fixed strain, for one domain with classical ions at 0 K, and have no part from moving walls, hopping defects or carriers. a, b and c are the conventional axes of the ideal perovskite structure, as this cell deforms them. Where it shears them, values along a, b and c are along the three perpendicular directions that lie nearest to them. A mean is a third of the trace. A numerical range is for every force constant being 0.1 eV/Å² stiffer or softer, and a permittivity is given as over a value where a direction that carries a dipole is too flat to resolve. The permittivity between two fields is the change in electric displacement over the change in field, each applied to the relaxed cell. An axis's soft mode is the lowest transverse vibration that gives at least a tenth of the ions' permittivity along it, or else the one that gives most. Where several give about a tenth, a slight change in the forces can change which that is. A negative frequency is an imaginary one. A polar distortion is one that allows a polarisation which the ions on their ideal sites wouldn't, and may be only a dopant's off-centring. Shifts are from the nearest ideal sites, less the anions' mean shift. Their polarisation has no part from the electrons, and includes that of the atoms that move around a dopant or vacancy, which isn't ferroelectricity. Space groups hold within 0.012 Å, and coordinations are Hoppe's effective ones. A cell's framework is the bonds of the cations on Ti's sites, up to 1.3 times each one's mean length. The cell counts as its phase while it keeps most of the ideal framework's bonds, gains few others, and keeps roughly its shape, so it may be tilted, distorted, or rebuilt around a dopant.", "known_errors": ["Against measurements, where the first method is judged by marks that were set beforehand. In these checks alone, a cell with any polar distortion counts as having a 1/ε of 0, since none of the measured crystals is ferroelectric.", "1/ε of titanates and KTaO₃ at room temperature, in r²SCAN+rVV10, PBEsol and the LDA: 5 values are off by a mean 46%, 61% and 32%, or with signs −43%, −61% and −12% (mark 20%). That misses. Scored again afterwards, with each polar cell's own permittivity: 5 values are off by a mean 36%, 42% and 32%, or with signs −33%, −41% and −12%.", "1/ε of rutile, titanates and BaZrO₃ under 50 K, in r²SCAN+rVV10, PBEsol and the LDA: 6 values are off by a mean 32%, 49% and 31%, or with signs −27%, −49% and −2.7% (mark 20%). That misses.", "1/ε between undoped oxides or their axes, in r²SCAN+rVV10, PBEsol and the LDA: 20 changes are off by 23%, 24% and 26% of their mean size (mark 50%); the sign is right in 20, 20 and 20 of 20 (mark 80%). That passes. Scored again afterwards, with each polar cell's own permittivity: 20 changes are off by 24%, 26% and 26% of their mean size; the sign is right in 20, 19 and 20 of 20.", "1/ε with doping or alloying, in rutile, perovskites and MgO, where Al in rutile has only a sign, in r²SCAN+rVV10, PBEsol and the LDA: 7 changes are off by 132%, 122% and 136% of their mean size (mark 50%); the sign is right in 8, 5 and 7 of 10 (mark 80%). That misses. Scored again afterwards, with each polar cell's own permittivity: 7 changes are off by 62%, 72% and 63% of their mean size; the sign is right in 8, 6 and 7 of 10.", "Whether a crystal, alloy or strained film is ferroelectric when cold, in r²SCAN+rVV10, PBEsol and the LDA: it's right in 17, 15 and 17 of 19 (mark 80%). That passes.", "SrTiO₃'s permittivity between ±1 MV/cm at room temperature, from a fit that is probably extrapolated, and which of two directions in rutile a field lowers more, in r²SCAN+rVV10, PBEsol and the LDA: 1 value is off by 39%, 54% and 17%, or with signs 39%, 54% and 17% (mark 30%); the sign is right in 1, 1 and 1 of 1 (mark 100%). That misses.", "Undoped oxides' soft modes at room temperature, in r²SCAN+rVV10, PBEsol and the LDA: 11 values are off by a mean 17%, 27% and 15%, or with signs −14%, −27% and −9% (mark 15%). That misses.", "Undoped oxides' lattice constants at room temperature, in r²SCAN+rVV10, PBEsol and the LDA: 12 values are off by a mean 0.2%, 0.3% and 1.2%, or with signs −0.2%, −0.3% and −1.2% (mark 0.5%). That passes.", "Undoped oxides' optical permittivity, which for the first method is PBEsol's on its structure, in r²SCAN+rVV10, PBEsol and the LDA: 7 values are off by a mean 15%, 16% and 15%, or with signs 15%, 16% and 15% (mark 10%). That misses.", "Undoped oxides' gaps, mostly optical ones, in HSE06, the dielectric-dependent hybrid, r²SCAN+rVV10, PBEsol and the LDA: 18 values are off by a mean 8%, 6%, 29%, 42% and 40%, or with signs −2.6%, 3.0%, −29%, −42% and −40% (mark 10%); 11 changes are off by 38%, 20%, 38%, 48% and 43% of their mean size (mark 50%); the sign is right in 10, 11, 10, 9 and 10 of 11 (mark 80%). That passes.", "Undoped SrTiO₃ is slightly ferroelectric here in r²SCAN+rVV10 and PBEsol, but not in the LDA, so a change that undoes this can raise its permittivity. The real crystal isn't polar even when cold, because of its ions' quantum motion, which is left out here.", "A ferroelectric cell's permittivity is that of one frozen domain. So a dopant or strain that makes it more polar can lower it here, and yet raise it at room temperature, by bringing the Curie point nearer. No such permittivity has a check against measurements.", "A finer k-mesh moved a soft mode's force constant by up to 0.1 eV/Å² in rutile, anatase and SrTiO₃, which is about 3% of a permittivity of 100, and 30% of one of 1,000. Equivalent axes can differ by as much. Four cases were repeated whole on finer meshes, which moved their gaps by under 1%.", "In the first 63 repeats in Quantum ESPRESSO, with other potentials, PBEsol's 1/ε differed by a median 3%. Soft crystals differed more: KTaO₃'s permittivity was about 330 here and 2,500 there, and BaO's 109 and 75.", "A doped cell is one arrangement, and not an average over them. So the arrangement, and the cell's shape, can decide the sign of a change, and of a trend with the share.", "The learned potential slightly favours polar forms. Of the first 135 cells that were searched again from another seed, two ended lower, by 1 and 4 meV per formula unit. "], "doubts": ["Some of these results are doubtful; see the notes after them."], "static_permittivity_along_a_b_c": {"r²SCAN+rVV10": [1340, 251, 117], "PBEsol": [1580, 108, 129], "LDA": [840, 147, 240]}, "mean_static_permittivity": {"r²SCAN+rVV10": 570, "PBEsol": 610, "LDA": 408}, "principal_static_permittivities": {"r²SCAN+rVV10": [80.4, 288, 1340], "PBEsol": [74.9, 162, 1580], "LDA": [129, 258, 840]}, "optical_permittivity_along_a_b_c": {"PBEsol on the r²SCAN+rVV10 structure": [6.61, 6.49, 6.31], "PBEsol": [6.58, 6.33, 6.37], "LDA": [6.7, 6.51, 6.61]}, "along a (the most polarisable axis in PBEsol)": {"static_permittivity's_numerical_range": {"r²SCAN+rVV10": [770, "no upper bound"], "PBEsol": [730, "no upper bound"], "LDA": [530, "no upper bound"]}, "permittivity_between_fields_of_±1_MV_per_cm": {"r²SCAN+rVV10": 266, "PBEsol": 262, "LDA": 255}, "polarisation_gained_in_each_field_uC_per_cm2": {"r²SCAN+rVV10": [23.46, 23.46], "PBEsol": [23.09, 23.09], "LDA": [22.45, 22.45]}, "energy_stored_in_each_field_J_per_cm3": {"r²SCAN+rVV10": [7.12, 7.12], "PBEsol": [6.76, 6.76], "LDA": [7.05, 7.05]}}, "soft_mode_along_a_b_c_per_cm": {"r²SCAN+rVV10": [27, 41, 41], "PBEsol": [23, 49, 49], "LDA": [30, 47, 47]}, "its_share_of_the_ions'_permittivity": {"r²SCAN+rVV10": [0.65, 0.21, 0.3], "PBEsol": [0.8, 0.1, 0.28], "LDA": [0.62, 0.13, 0.21]}, "the_cell's_lowest_and_highest_optical_vibration_per_cm": {"PBEsol": [23, 816]}, "gap_eV": {"r²SCAN+rVV10": 2.45, "PBEsol": 2.11, "LDA": 2.02, "HSE06": 3.56, "dielectric-dependent hybrid": 3.44}, "dielectric-dependent_hybrid's_share_of_exact_exchange": 0.155, "space_group": {"r²SCAN+rVV10": "Pm, with a polar distortion", "PBEsol": "Pm, with a polar distortion", "LDA": "Pm, with a polar distortion"}, "a_b_c_A": {"r²SCAN+rVV10": [3.894, 3.91, 3.929], "PBEsol": [3.882, 3.922, 3.911], "LDA": [3.85, 3.884, 3.864]}, "angles_deg": {"r²SCAN+rVV10": [90.1, 90.0, 90.0], "PBEsol": [90.1, 90.0, 90.0], "LDA": [89.9, 90.0, 90.0]}, "volume_per_formula_unit_A3": {"r²SCAN+rVV10": 59.82, "PBEsol": 59.56, "LDA": 57.78}, "mean_polar_shift_of_Ti_along_a_b_c_A": {"r²SCAN+rVV10": [0.0, -0.061, 0.108], "PBEsol": [0.0, -0.097, 0.091], "LDA": [0.0, -0.076, 0.054]}, "polarisation_of_the_ions'_shifts_by_formal_charges_uC_per_cm2": {"r²SCAN+rVV10": 20.1, "PBEsol": 21.7, "LDA": 15.7}, "mean_angle_at_the_anions_that_join_octahedra_deg": {"r²SCAN+rVV10": 172.3, "PBEsol": 170.0, "LDA": 170.3}, "saddles_that_it_left": {"PBEsol": ["P4_2mc, with a vibration of 37i per cm, for a gain of 1.73 meV per formula unit"]}, "what_explains_them_in_r²SCAN+rVV10": {"by_element": {"Pb": {"mean_bond_A": 2.746, "shortest_bond_A": 2.557, "coordination": 10.8, "largest_shift_A": 0.23, "mean_PBEsol_born_charge_along_a_b_c_e": [3.4, 3.45, 3.76]}, "Sr": {"mean_bond_A": 2.743, "shortest_bond_A": 2.622, "coordination": 11.6, "largest_shift_A": 0.11, "mean_PBEsol_born_charge_along_a_b_c_e": [2.63, 2.65, 2.58]}, "Ti": {"mean_bond_A": 1.945, "shortest_bond_A": 1.861, "coordination": 5.8, "largest_shift_A": 0.13, "mean_PBEsol_born_charge_along_a_b_c_e": [7.06, 6.84, 6.48]}, "O": {"largest_shift_A": 0.14, "mean_PBEsol_born_charge_along_a_b_c_e": [-3.29, -3.23, -3.12]}}, "framework's_bonds": {"ideal": 48, "lost": 0, "new": 0}, "valence_edge": {"over_the_mean_potential_at_the_oxygen_cores_eV": 122.25, "elements'_shares": {"O": 0.98}}, "conduction_edge": {"over_the_mean_potential_at_the_oxygen_cores_eV": 124.71, "elements'_shares": {"Ti": 0.94}}}, "changes": {"from": "perovskite SrTiO₃, stress-free", "1000 over the mean static permittivity": {"r²SCAN+rVV10": 0.3, "PBEsol": -1.4, "LDA": 0.9, "methods_agree_on_the_sign": "no"}, "the permittivity between fields of ±1 MV/cm along the most polarisable axis": {"r²SCAN+rVV10": 27.0, "PBEsol": -5.0, "LDA": 60.0, "methods_agree_on_the_sign": "too close to tell"}, "the gap, in eV": {"r²SCAN+rVV10": 0.07, "PBEsol": -0.01, "LDA": 0.04, "HSE06": 0.07, "dielectric-dependent hybrid": 0.02, "methods_agree_on_the_sign": "too close to tell"}}, "r²SCAN+rVV10_structure": {"cell_A": [[7.788, 0.0, 0.0], [0.0, 7.82, -0.006], [0.0, -0.006, 7.857]], "fractional_positions": {"Pb": "0.0000 0.9929 0.0203; 0.0000 0.9920 0.5215", "Sr": "0.0000 0.4953 0.0036; 0.0000 0.4957 0.5051; 0.5000 0.9987 0.0059; 0.5000 0.9981 0.5045; 0.5000 0.4949 0.0053; 0.5000 0.4962 0.5046", "Ti": "0.2502 0.2464 0.2583; 0.2506 0.2461 0.7582; 0.2512 0.7444 0.2576; 0.2522 0.7443 0.7582; 0.7498 0.2464 0.2583; 0.7494 0.2461 0.7582; 0.7488 0.7444 0.2576; 0.7478 0.7443 0.7582", "O": "0.2465 0.2575 0.9949; 0.0000 0.2657 0.2501; 0.2463 0.0026 0.2410; 0.2610 0.2542 0.4948; 0.0000 0.2499 0.7359; 0.2625 0.0027 0.7445; 0.2655 0.7482 0.9951; 0.0000 0.7426 0.2294; 0.2589 0.5030 0.2473; 0.2391 0.7512 0.4949; 0.0000 0.7588 0.7550; 0.2424 0.5030 0.7442; 0.7535 0.2575 0.9949; 0.5000 0.2460 0.2379; 0.7537 0.0026 0.2410; 0.7390 0.2542 0.4948; 0.5000 0.2626 0.7527; 0.7375 0.0027 0.7445; 0.7345 0.7482 0.9951; 0.5000 0.7602 0.2585; 0.7411 0.5030 0.2473; 0.7609 0.7512 0.4949; 0.5000 0.7435 0.7319; 0.7576 0.5030 0.7442"}}, "notes_on_the_results": {"doubts": ["In r²SCAN+rVV10, PBEsol and the LDA a vibration that carries a dipole is so soft that the static permittivity along a (the most polarisable axis in PBEsol) is uncertain by more than 20%.", "In r²SCAN+rVV10, PBEsol and the LDA the cell is polar, so its permittivity may be a frozen ferroelectric's, and far from that at room temperature.", "In PBEsol a vibration is so flat that the space group, and the directions of any tilts or polarisation, aren't settled."]}, "run_times": ["a search with the learned potential PET-MAD, 3 runs (20 to 40 atoms): 76 to 385 s each on 16 vCPUs (AMD EPYC).", "PBEsol relaxation in VASP, 5 runs (40 atoms): 265 to 1,290 s each on 32 vCPUs (AMD EPYC, Intel Xeon).", "PBEsol forces on displaced atoms in VASP, 11 runs (40 atoms): 1,292 to 2,410 s each on 32 vCPUs (AMD EPYC, Intel Xeon).", "r²SCAN+rVV10 relaxation in VASP, 2 runs (40 atoms): 808 to 1,316 s each on 32 vCPUs (AMD EPYC).", "PBEsol permittivity and Born charges by perturbation theory in VASP, 2 runs (40 atoms): 2,150 to 6,025 s each on 32 vCPUs (AMD EPYC, Intel Xeon).", "r²SCAN+rVV10 forces on displaced atoms in VASP, 6 runs (40 atoms): 939 to 1,476 s each on 32 vCPUs (AMD EPYC, Intel Xeon).", "r²SCAN+rVV10 relaxation under constant forces in VASP, 3 runs (40 atoms): 1,407 to 1,803 s each on 32 vCPUs (AMD EPYC).", "r²SCAN+rVV10 levels on a fine mesh in VASP (40 atoms): 733 s on 32 vCPUs (AMD EPYC).", "PBEsol relaxation under constant forces in VASP (40 atoms): 920 s on 32 vCPUs (AMD EPYC).", "PBEsol levels on a fine mesh in VASP, 2 runs (40 atoms): 512 to 647 s each on 32 vCPUs (AMD EPYC).", "LDA relaxation in VASP (40 atoms): 691 s on 32 vCPUs (Intel Xeon).", "LDA forces on displaced atoms in VASP, 3 runs (40 atoms): 360 to 1,420 s each on 32 vCPUs (AMD EPYC, Intel Xeon).", "LDA permittivity and Born charges by perturbation theory in VASP (40 atoms): 2,652 s on 32 vCPUs (Intel Xeon).", "LDA relaxation under constant forces in VASP (40 atoms): 767 s on 32 vCPUs (Intel Xeon).", "LDA levels on a fine mesh in VASP (40 atoms): 767 s on 32 vCPUs (AMD EPYC).", "HSE06 single point in VASP, 3 runs (20 to 40 atoms): 371 to 917 s each on 32 vCPUs (AMD EPYC, Intel Xeon).", "dielectric-dependent hybrid single point in VASP (40 atoms): 885 s on 32 vCPUs (AMD EPYC).", "PBEsol relaxation in VASP, 4 runs (20 atoms): 95 to 377 s each on 16 vCPUs (AMD EPYC).", "PBEsol forces on displaced atoms in VASP, 3 runs (20 atoms): 895 to 1,289 s each on 16 vCPUs (AMD EPYC).", "r²SCAN+rVV10 relaxation in VASP, 3 runs (20 atoms): 293 to 1,237 s each on 16 vCPUs (AMD EPYC).", "PBEsol permittivity and Born charges by perturbation theory in VASP, 2 runs (20 atoms): 1,308 to 1,710 s each on 16 vCPUs (AMD EPYC).", "r²SCAN+rVV10 forces on displaced atoms in VASP, 5 runs (20 atoms): 593 to 840 s each on 16 vCPUs (AMD EPYC, Intel Xeon).", "LDA relaxation in VASP, 2 runs (20 atoms): 854 to 856 s each on 16 vCPUs (AMD EPYC).", "LDA forces on displaced atoms in VASP, 3 runs (20 atoms): 135 to 1,448 s each on 16 vCPUs (AMD EPYC).", "PBEsol levels on a fine mesh in VASP, 2 runs (20 atoms): 129 to 176 s each on 16 vCPUs (AMD EPYC, Intel Xeon)."]}